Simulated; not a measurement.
{"formula": "La3Ru2Ge7", "space_group": "Cmmm", "property": "plasma frequency and Fermi velocity", "method": {"name": "r²SCAN", "program": "The DFT code and BoltzTraP2 26.3.1", "known_error": "In our tests on 28 metals, its plasma frequencies missed the measured ones by 13% in the median and were mostly too high, most of all in the magnets Fe and FeSn, at 1.7 and 2.6 times the measured."}, "notes": ["BoltzTraP2 interpolated the bands from 1023 irreducible k-points. The sums over the Fermi surface are at 300 K, without spin–orbit coupling. The plasma frequency is Drude's, unscreened. All electrons are taken to have one mean free path λ, which isn't calculated. Correlations that make electrons heavier are left out."], "values": {"plasma_frequency_eV": 3.07, "rms_fermi_velocity_1e5_m_per_s": 4.31, "resistivity_times_mean_free_path_1e-16_ohm_m2": 24.2, "lowest_plasma_frequency_eV": 2.1, "highest_plasma_frequency_eV": 3.57, "resistivity_times_mean_free_path_along_best_axis_1e-16_ohm_m2": 18.9, "resistivity_times_mean_free_path_along_worst_axis_1e-16_ohm_m2": 45.3}, "structure": {"cell": {"a": 4.411, "b": 26.036, "c": 4.443}, "sites": [["La", "2a", 0, 0, 0], ["La", "4j", 0, 0.3162, 0.5], ["Ru", "4i", 0, 0.1266, 0], ["Ge", "2c", 0.5, 0, 0.5], ["Ge", "4i", 0, 0.2202, 0], ["Ge", "4i", 0, 0.4132, 0], ["Ge", "4j", 0, 0.0876, 0.5]], "relaxed_in": "r²SCAN", "starting_structure": "a calculated one from the Alexandria database"}, "ground_state": {"method": "r²SCAN", "program": "dft", "energy_above_hull_meV_per_atom": 59, "magnetic_order": "none"}, "notes_on_the_results": {"notes": ["The plasma frequency is 3.57 eV along a, 3.34 along c and 2.10 along b, with a root mean square of 3.07. On their own k-mesh, these sums have 0.41 states per eV and atom at the Fermi level.", "The resistivity times λ is 18.9 × 10⁻¹⁶ Ω m² along a, 20.4 along c and 45.3 along b, with a harmonic mean of 24.2."]}, "run_times": {"this_property": ["r²SCAN single point with band energies, 7 runs (12 atoms, 243 k-points): from 20 s (bands at 85 k-points) to 58 s (bands at 320 k-points) on 16 vCPUs (Intel Xeon), summing to 4.7 min.", "BoltzTraP2, band interpolation and Boltzmann transport, 4 runs (12 atoms, 6 bands): from 3 s (85 irreducible k-points) to 7 s (1,023 irreducible k-points) on 4 vCPUs (AMD EPYC), summing to 16 s.", "Together these used 77 vCPU-minutes."]}}